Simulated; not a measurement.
{"molecule": "PtF5", "what": "The cross section and rate for the ionisation of platinum pentafluoride by electrons, with its polarisability, in the gas", "formula": "F5Pt", "about": "Each species is calculated as one molecule in vacuum, in its lowest form found. Molecules are chosen to fill series, and some have never been made.", "series": ["The ions of MF5, in the gas", "The ions of PtFₙ, in the gas"], "method": {"structure": "The lowest form found of the neutral, a doublet, from starts that the learned potential OrbMol-v2 proposed. It was relaxed in ωB97X-D3(BJ), in PySCF.", "cross_section": "The binary-encounter-Bethe (BEB) model of Kim and Rudd (Phys. Rev. A 50, 3954), a formula with no fitted constant, on the binding and kinetic energies of Hartree–Fock orbitals from PySCF 2.15.1. Those are in def2-TZVP. The level with the largest share (99%) of the orbital that ωB97X-D3(BJ)'s ion lacks is moved to ωB97M-V's vertical ionisation energy, as is any that lies above that, and the others keep Hartree–Fock's energies, which are often too deep. The rates depend strongly on those levels, so they're rougher than the peak. It's the total over all the ions that a collision gives, but leaves out excitation followed by autoionisation. Orbitals of like energies are listed together. Atoms beyond Ne have that basis uncontracted, and SBKJC core potentials, after Huo and Kim (Chem. Phys. Lett. 319, 576). Ionisation from those cores is left out.", "on_G₀W₀'s_levels": "The same sum, on ωB97X-D3(BJ)'s orbitals in that basis, with their binding energies from PySCF's G₀W₀ (density-fitted, by analytic continuation), and with no level moved. Each estimates a band of the photoelectron spectrum, without spin–orbit coupling, though beyond about 20 eV a real band often breaks up into satellites. Levels that DFT puts deeper than 40 eV only keep DFT's energies, and are marked so. A level's make-up is Löwdin's, in the free atoms' orbitals. Each spin has levels of its own, which only roughly stand for the ion's multiplets.", "dipole_and_polarisability": "ωB97M-V without its VV10 term, in PySCF, with all electrons in x2c-TZVPPall and diffuse functions. The polarisability is the electronic part alone, from the dipole in small static fields."}, "checks_against_measurements": ["On 1 measured peak cross section of a transition metal's compound, BEB on Hartree–Fock's levels is off by 0.30 Å² (2.0%), but that is too few to judge. BEB on G₀W₀'s levels is off by 9.7%.", "The rates, and the cross sections away from the peak, aren't checked.", "On 23 measured first photoelectron bands of transition metals' compounds (mostly closed shells), G₀W₀ is off by a mean of 0.25 eV (2.6%) and at most 0.7 eV, which passes the limit of 5% that was set beforehand. Their deeper levels aren't checked.", "On 16 measured polarisabilities (of hydrides, halides, three metallocenes and OsO4), ωB97M-V is off by a mean of 0.31 Å³ (3.6%), which passes the limit of 6% that was set beforehand, as do its trends. It had no case like this one, so this counts as unchecked."], "doubts": ["Some of these results are doubtful; see the notes after them."], "vertical_ionisation_energy_eV": {"ωB97M-V": 13.45, "PBE0-D3(BJ)": 13.04, "r²SCAN-D4": 12.47, "B2GP-PLYP-D3(BJ)": 13.14, "CCSD(T)": 13.25}, "Hartree–Fock_orbitals_[binding_eV,kinetic_eV,electrons]": [[16.3, 91.1, 2, "moved to the ionisation energy"], [16.9, 91.3, 4], [17.4, 86.0, 4], [18.1, 91.8, 1], [18.4, 84.2, 4], [18.6, 69.2, 1], [19.1, 83.0, 4], [20.3, 69.2, 1], [20.3, 85.5, 4], [21.0, 74.9, 1], [22.3, 75.4, 3], [23.3, 72.2, 4], [24.1, 67.4, 1], [24.5, 86.4, 1], [43.4, 105.9, 7], [44.3, 104.1, 2], [47.3, 110.5, 1], [78.1, 65.0, 3], [81.3, 64.7, 3], [130.2, 49.5, 2], [717.1, 1013.5, 10]], "BEB_cross_section_Å²": {"15 eV": 0.0507, "20 eV": 0.547, "30 eV": 3.01, "50 eV": 6.11, "70 eV": 7.57, "100 eV": 8.38, "200 eV": 8.03, "500 eV": 5.48, "1000 eV": 3.54}, "its_peak": {"eV": 126, "Å²": 8.52}, "BEB_rate_coefficient_for_Maxwellian_electrons_m³_per_s": {"kT = 2 eV": {"value": 1.2e-17, "with_the_methods'_highest_and_lowest_ionisation_energies": [1.2e-17, 1.7e-17]}, "kT = 3 eV": {"value": 2.2e-16, "with_the_methods'_highest_and_lowest_ionisation_energies": [2.2e-16, 2.6e-16]}, "kT = 5 eV": {"value": 3e-15, "with_the_methods'_highest_and_lowest_ionisation_energies": [3e-15, 3.2e-15]}, "kT = 10 eV": {"value": 2.9e-14, "with_the_methods'_highest_and_lowest_ionisation_energies": [2.9e-14, 3e-14]}}, "on_G₀W₀'s_levels": {"G₀W₀_levels_[binding_eV,kinetic_eV,electrons,make-up]": [[13.5, 92.6, 3, "64% F 2p, 35% Pt 5d"], [13.7, 92.6, 2, "65% F 2p, 34% Pt 5d"], [14.3, 92.5, 1, "100% F 2p"], [14.9, 87.1, 2, "99% F 2p"], [15.3, 94.0, 1, "100% F 2p"], [15.7, 90.0, 6, "99% F 2p"], [15.9, 90.3, 2, "98% F 2p"], [16.4, 82.3, 4, "96% F 2p"], [16.7, 83.5, 2, "97% F 2p"], [18.1, 77.3, 2, "85% F 2p"], [18.2, 64.6, 1, "53% F 2p, 46% Pt 5d"], [19.0, 65.8, 4, "61% Pt 5d, 39% F 2p"], [19.4, 78.3, 3, "57% F 2p, 35% Pt 5d"], [19.5, 64.8, 1, "64% Pt 5d, 35% F 2p"], [19.8, 78.4, 1, "54% F 2p, 37% Pt 5d"], [36.9, 107.2, 7, "94% F 2s"], [37.8, 105.4, 3, "89% F 2s"], [70.7, 65.0, 6, "99% Pt 5p", "DFT's"], [116.8, 50.5, 2, "99% Pt 5s", "DFT's"], [675.2, 1012.9, 10, "100% F 1s", "DFT's"]], "BEB_cross_section_Å²": {"15 eV": 0.126, "20 eV": 1.54, "30 eV": 4.91, "50 eV": 8.55, "70 eV": 10.1, "100 eV": 10.8, "200 eV": 10.0, "500 eV": 6.69, "1000 eV": 4.27}, "its_peak": {"eV": 114, "Å²": 10.9}, "BEB_rate_coefficient_for_Maxwellian_electrons_m³_per_s": {"kT = 2 eV": 3.2e-17, "kT = 3 eV": 5.3e-16, "kT = 5 eV": 5.9e-15, "kT = 10 eV": 4.6e-14}, "agreement": "Its first level, at 13.40 eV, is within 1% of ωB97M-V's vertical ionisation energy without its spin–orbit shift. Its peak is 28% above that on Hartree–Fock's levels, and its rate at kT = 3 eV is 142% above theirs."}, "in_ωB97M-V": {"dipole_moment_D": 1.63, "mean_polarisability_Å³": 7.39}, "atoms_in_ωB97X-D3(BJ)_Å": "Pt 0.000 0.000 0.000; F -0.160 -0.977 -1.572; F -0.778 -1.398 0.945; F 1.701 -0.642 0.305; F 0.647 1.447 -0.969; F 0.030 1.026 1.549", "notes_on_the_results": {"doubts": ["CCSD(T) is unsure, since its triples move it by 0.62 eV for the vertical ionisation energy.", "In the reference determinant of B2GP-PLYP-D3(BJ), PtF5⁺ at the neutral's structure is a mixture of spins (⟨S²⟩ is 2.17, against 2.00 for a pure triplet), which makes B2GP-PLYP-D3(BJ) less sure."]}, "run_times": ["ωB97X-D3(BJ) relaxations of a neutral species, with its vibrations, and its single points in four functionals and with spin–orbit coupling, and its ions at that structure, its Hartree–Fock orbitals and its dipole in small fields, in PySCF (6 atoms): 1,194 s on 8 vCPUs (AMD EPYC).", "ωB97X-D3(BJ) single points of a neutral and its cation, with the neutral's Hartree–Fock orbitals and G0W0 levels, in PySCF (6 atoms): 84 s on 4 vCPUs (AMD EPYC)."]}